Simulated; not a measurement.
{"formula": "La2Rh4AlGe3", "space_group": "P-4m2", "property": "optical response and colour of a metal", "method": {"name": "r²SCAN", "program": "dft", "known_error": "In our tests on 21 metals, its reflectance near 633 nm missed the measured one by 4 percentage points in the median, but by 19 to 28 in copper, TiN and AuAl₂, and in an earlier test by 38 in VN."}, "notes": ["The spectrum is that of independent particles, without local fields or spin–orbit coupling. The free electrons' damping isn't calculated, but taken as 0.1 eV. The transitions between bands are smeared by 0.1 eV, and their lifetimes, which would smooth peaks and dips, are left out.", "A reflectance is a flat surface's at normal incidence, and the colour is that of its mirror reflection in daylight. They and ε are means over polarisations. The film is free-standing and has that mean ε, and the sunlight is AM1.5G. The sphere is far smaller than the wavelength, and a value for a range is a mean over photon energy.", "r²SCAN misplaces the f levels of La, so the transitions from or to them are unreliable.", "The lowest plasmon is taken as the first energy at which ε₁ rises through zero with an ε₂ under 2, or under 5 if that zero is sharp. The strongest peak of energy loss can lie far higher. Over 8 eV ε₁ often grazes zero, so the plasmon can be many eV wide, and another zero could have counted. Its energy hasn't been tested against measurement."], "values": {"unscreened_plasma_energy_of_free_electrons_eV": 3.79, "least_unscreened_plasma_energy_over_polarisations_eV": 2.51, "polarisation_of_plasmon_and_onset": "across c", "lowest_plasmon_eV": 14.75, "interband_onset_eV": null, "reflectance_percent": {"450 nm": 47, "550 nm": 48, "633 nm": 48, "650 nm": 50}, "permittivity_at_633_nm": {"ε1": 0.53, "ε2": 14}, "interband_ε2": {"0.5 eV": 68, "0.75 eV": 54, "1 eV": 36, "1.25 eV": 23, "1.5 eV": 18, "2 eV": 14, "3 eV": 12, "5 eV": 7.8}, "colour_CIELAB": {"L*": 75, "a*": -1, "b*": 1, "C*": 1}, "sunlight_absorbed_by_an_opaque_piece_percent": 43, "daylight_through_a_10_nm_film_percent": 30, "width_of_hyperbolic_range_eV": 0.0, "absorption_of_a_small_sphere_in_water_um2_per_um3": {"400 to 700 nm": 18, "700 to 1350 nm": 6.4}, "mean_interband_ε2_from_800_to_2500_nm": 38}, "structure": {"cell": {"a": 4.244, "c": 10.314}, "sites": [["La", "2g", 0, 0.5, 0.2517], ["Rh", "1a", 0, 0, 0], ["Rh", "1b", 0.5, 0.5, 0], ["Rh", "2g", 0, 0.5, 0.631], ["Al", "1c", 0.5, 0.5, 0.5], ["Ge", "1d", 0, 0, 0.5], ["Ge", "2g", 0, 0.5, 0.8733]], "relaxed_in": "r²SCAN", "starting_structure": "a calculated one from the Alexandria database"}, "ground_state": {"method": "r²SCAN", "program": "dft", "energy_above_hull_meV_per_atom": 60, "magnetic_order": "none"}, "notes_on_the_results": {"notes": ["The free electrons' plasma energy is 3.79 eV (4.3 across c and 2.5 along c). The plasmon is given for light polarised across c, where the crystal conducts best. That polarisation's ε₁ first rises through zero at 1.78 eV, but with an ε₂ of 16 that is too damped to count as a plasmon. The lowest zero that is sharp, or has little loss, is the plasmon at 14.75 eV.", "For light polarised across c, the ε₂ of the transitions between bands is already over 1 at 0.3 eV, the lowest energy that is looked at, so no onset is given. A clear window, in which it stays under 1 just above the plasmon, is looked for only where the plasmon lies under 5 eV.", "At 633 nm, by axis, ε is 2.3 + 16i across c and −3.1 + 8.5i along c.", "The absorption of a small sphere of it in water has no strong, clear peak between 0.5 and 5 eV, but rises to 55 μm² per μm³ by 5 eV. The sphere's plasmon needs ε₁ near −3.5 and a small ε₂.", "From 5.80 eV to 7.52 eV, ε₁ is negative for one polarisation and positive for another, and that is the widest of several such stretches. But to count as hyperbolic it has to be larger in size than ε₂ in both, and no such range is 0.05 eV wide. Within that stretch it comes nearest at 7.27 eV, where ε is 0.99 + 6.7i across c and −1.0 + 6.4i along c."]}, "run_times": {"this_property": ["r²SCAN single point with independent-particle optics (10 atoms, 294 k-points, 147-point k-mesh for the optics, 170 bands, k·p interpolation between the k-points): 1.9 min on 4 vCPUs (AMD EPYC)."]}}